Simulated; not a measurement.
{"formula": "VBO3", "space_group": "P2_1/m", "property": "magnetic ground state among collinear orders", "method": {"name": "r²SCAN+U (U = 1 eV on V)", "program": "dft", "known_error": "On oxides and halides with a U in our tests, it told rightly whether a magnet has a net moment or is an antiferromagnet in 158 of 184, missed measured ordered moments by 0.3 μB on average, and gave an order to 10 of 11 that really have none. Its competing phases and elements may have used any of our builds. Put on one zero, their energies agreed within 0.13 meV per atom in nine of ten, but about one magnetic run in fifty ended in another state."}, "notes": ["The moments are spins alone, and a site's is that within a sphere whose radius is about 0.4 of its atom's shortest bond.", "In our tests on oxides, the gap in r²SCAN with a U missed measured ones by 0.5 eV on average, and was about as often too wide as too narrow.", "With a U, an order of the d orbitals can distort a crystal far more than it really does."], "caution": "Some of these results are doubtful; see the notes after them.", "values": {"magnetic_order": "ferromagnetic", "kind_of_order_is_decided_in_this_method": true, "net_moment_μB_per_formula_unit": 2.0, "magnetisation_T": 0.49, "site_moments_μB": {"V": 1.57}, "list_of_orders": [{"order": "parallel spins", "energy_meV_per_magnetic_atom": 0}, {"order": "spins opposed in none of the V–V pairs at 3.13 Å, none at 3.63 Å and all at 4.40 Å", "energy_meV_per_magnetic_atom": 0.9}, {"order": "spins opposed in none of the V–V pairs at 3.13 Å, half at 3.63 Å and all at 4.40 Å", "energy_meV_per_magnetic_atom": 2.5}, {"order": "spins opposed in none of the V–V pairs at 3.13 Å, half at 3.63 Å and none at 4.40 Å", "energy_meV_per_magnetic_atom": 2.9}, {"order": "spins opposed in all of the V–V pairs at 3.13 Å, none at 3.63 Å and none at 4.40 Å", "energy_meV_per_magnetic_atom": 6.7}]}, "measured": ["Measured on VBO3 (R-3c): net moment 0.362 μB/atom (from static magnetisation).", "Measured on VBO3 (R-3c): saturation moment per atom 0.362 μB (single crystal, static magnetisation)."], "structure": {"cell": {"a": 3.131, "b": 7.257, "c": 4.397, "beta": 108.57}, "sites": [["V", "2a", 0, 0, 0], ["B", "2e", 0.2757, 0.25, 0.562], ["O", "2e", 0.1075, 0.25, 0.2352], ["O", "4f", 0.3612, 0.0885, 0.735]], "relaxed_in": "r²SCAN+U (U = 1 eV on V)", "starting_structure": "a calculated one from the Alexandria database"}, "ground_state": {"method": "r²SCAN+U", "program": "dft", "energy_above_hull_meV_per_atom": 45}, "notes_on_the_results": {"notes": ["By their coarse meshes of k-points, the list's energies can be several meV off.", "The crystal's relaxation began in space group Cmcm with 10 atoms in the primitive cell, and didn't keep that symmetry.", "The crystal lies 45 meV per atom above another structure of this formula, a measured one (COD 7209472) in space group R-3c.", "This is the lowest state found from 14 collinear starts. The list's distances and energies, per V, are from rougher runs with fewer k-points, on the structure relaxed from parallel spins. With the full k-points, and relaxed only where that promised a gain, the best other state lies 0.9 meV per V higher. The list leaves out further states, from +4.0 up.", "The electrons with a U may settle in several states, and this is the lowest that a search found in this cell. The orbitals with a U have less symmetry than the starting structure, and the atoms were free to follow. A run that starts from free atoms' orbitals, with high parallel spins, ends instead in another insulating state. That lies 13 meV per atom above the lowest state that a search of the orbitals finds, with both on a starting guess that a learned potential had relaxed and DFT hadn't."]}}